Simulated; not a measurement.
{"series": "Trapped holes in amorphous In–Ga–Zn oxide (In:Ga:Zn = 2:3:1)", "what_changes": "the site", "about": "These values are gathered from the members' own records, and the series may have further members that aren't given here. A pair of members is compared in the methods that have both. The methods disagree on it if two put it in opposite orders, each by more than any stated margin, and it's otherwise too close to tell if one is within that margin. Signs are counted likewise. A percentage is null where the mean size is within the margin. Agreement between methods doesn't show that they're right.", "quantities": [{"quantity": "the level (+2/0) from the conduction edge, in eV", "methods_and_checks": ["Plane-wave PAW DFT in our DFT code, in periodic amorphous cells of about 72 metal atoms that a learned potential quenched and r²SCAN relaxed. r²SCAN found the structures, and the hybrids are single points there. DD-PBE0 has 1/ε∞ of exact exchange, and HISS is a double range-separated hybrid. Each site is an O that was chosen for having the largest share of its cell's highest filled level in r²SCAN. \"HSE06, relaxed\" is no single point, but has each structure converged again in HSE06. At each charge DFT relaxed starting structures about the site. Where a first round of those gave a form of the wanted sort, with an even number of electrons, a learned potential proposed more. The lowest form of that sort was taken, which needn't be the lowest in the cell. Where hops were searched, it then settled, step by step, into any lower minimum that it reaches with its charge kept, either over less than 0.2 eV or, if that minimum is no hop away, by a way no higher than its lowest hop. The film wasn't annealed about it. No atom comes or goes, and charge 0 is the perfect film. At +2 two O are bonded, as a peroxide. The first starts lay within about 3.5 Å of the chosen O, and were followed wherever they relaxed to. At +1 one hole is trapped, within 4.2 Å of the chosen O, and may lie on other atoms. A single hole counts as trapped if two atoms have at least 0.45 of its spin in r²SCAN, by Hirshfeld's moments. r²SCAN tends to spread a hole, and to distort the film too little about it. It may find none where a hybrid would, and the hybrids' single points may bind one too weakly. That, or a missed form, would make the correlation energy U too low. So a hole was also relaxed in HSE06 directly, with the metals pushed back from one O near the defect, and the spin set there. It began from r²SCAN's lowest minimum, or from the form with no hole, and r²SCAN's starts may include its result. In \"HSE06, relaxed\", levels and comparisons between sites take the lower of the two forms, unless that hole went over 4.2 Å away. Where it's over 0.1 eV the lower, those comparisons leave out the other methods' values that involve this charge, as a film's means always do. They leave out those values in every method where HSE06's hole didn't stay at the defect, and r²SCAN's lies over 0.2 eV above one that spread or went elsewhere. A formation energy has the Fermi level at the same method's conduction edge and has Kumagai and Oba's correction for a charge's images. A level (q/q′) is the Fermi level at which those charges' lowest forms tie. Unless they say otherwise, levels are counted from the same method's conduction edge in the perfect cell, with its atoms at rest, so a positive one is in the band. The valence edge is that cell's highest filled level, and a level under it means that the holes would rather be in the band. Two charges' forms may lie at different places, and what is calculated from both then includes the energy of that move. A site that has no such form, as one that traps nothing, has no value. At 30 sites of ten such defects in three compositions, r²SCAN's search was repeated with up to twice the starts and other random shakes. Of their 55 forms, 51 kept their energy within 0.05 eV. The other four differed by 0.3 to 0.5 eV (20 to 35% of r²SCAN's mean gap), two each way, so a search can miss a lower form. In cells four times as large, relaxed again in r²SCAN at the lower cutoff and with no new search, 55 formation energies moved by 0.13 eV, and 39 levels by 0.12 (root mean squares; both about 9% of that gap). Those of charged added O, of two holes and of two trapped electrons moved by up to 0.5. One lone hole spread further there. At the same structures, 16 r²SCAN levels differed in VASP by 0.04 eV, and 47 formation energies by 0.08 (root mean squares; 3 and 6% of that gap). From each method's conduction edge, 27 two-electron levels of added O, and of N, F or Cl in an O's place, lay on average 0.60 eV higher in r²SCAN than in the RPA with G₀W₀'s edge, and 0.42 higher in HSE06 (20 and 14% of G₀W₀'s gap). DD-PBE0's and HISS's differed from the RPA's by 2 and 4% of it (root mean squares). No energy or level of this defect in an amorphous film was compared with a measurement, so those and their trends with composition are unchecked. We found no sound measured energy of a peroxide of In, Ga or Zn. In crystals, the enthalpies of making Li₂O₂, SrO₂ and BaO₂ from their metals' oxides and O₂ were compared with measured ones, at 298 K and with r²SCAN's harmonic modes. HSE06's were too high by 0.29 eV for each added O (a root mean square; 49% of their size), which misses our bar of 0.2 eV, DD-PBE0's by 49%, HISS's by 41% and r²SCAN's by 27%. HSE06's changes between metals were off by 17% of the measured changes, within our bar of 50%. In crystalline β-Ga₂O₃ a spin resonance is put down to a hole that traps itself on one O, though that is disputed. r²SCAN's search found none there, which is a miss. HSE06's direct relaxation was added after that, and so doesn't count, but traps one, with its level 0.14 eV (3% of the gap) over the valence edge. HSE06's gap of amorphous InGaZnO₄ is 21% under measured ones, and DD-PBE0's and HISS's are 8 to 9% over."], "members": [{"member": "cell 1, site 148", "note": "Its defect led to a lower form of the cell.", "r²SCAN": -1.79, "HSE06": -1.98, "DD-PBE0": -2.42, "HISS": -2.44, "HSE06, relaxed": -2.0}, {"member": "cell 2, site 101", "r²SCAN": -1.26, "HSE06": -1.45, "DD-PBE0": -1.88, "HISS": -1.88, "HSE06, relaxed": -1.46}, {"member": "cell 3, site 155", "r²SCAN": -1.82, "HSE06": -2.04, "DD-PBE0": -2.48, "HISS": -2.54, "HSE06, relaxed": -2.09}, {"member": "cell 4, site 154", "r²SCAN": -1.75, "HSE06": -1.93, "DD-PBE0": -2.36, "HISS": -2.39, "HSE06, relaxed": -1.98}, {"member": "cell 5, site 133", "note": "Its defect led to a lower form of the cell.", "r²SCAN": -1.59, "HSE06": -1.7, "DD-PBE0": -2.13, "HISS": -2.12, "HSE06, relaxed": -1.72}, {"member": "cell 6, site 135", "note": "Its defect led to a lower form of the cell.", "r²SCAN": -1.36, "HSE06": -1.57, "DD-PBE0": -2.02, "HISS": -2.07, "HSE06, relaxed": -1.59}, {"member": "cell 7, site 167", "note": "Its defect led to a lower form of the cell.", "r²SCAN": -1.24, "HSE06": -1.39, "DD-PBE0": -1.83, "HISS": -1.8, "HSE06, relaxed": -1.44}, {"member": "cell 8, site 159", "r²SCAN": -1.42, "HSE06": -1.63, "DD-PBE0": -2.07, "HISS": -2.14, "HSE06, relaxed": -1.66}], "agreement": {"margin": 0.05, "all methods": {"on_each_member's_sign": {"agree": 8, "disagree": 0}, "on_each_pair's_order": {"agree": 22, "disagree": 0, "too_close_to_tell": 6}}, "HSE06 against r²SCAN": {"on_each_member's_sign": {"agree": 8, "disagree": 0}, "on_each_pair's_order": {"agree": 25, "disagree": 0, "too_close_to_tell": 3}, "mean_difference": -0.182, "mean_absolute_difference_as_percent_of_the_mean_size": 11.9, "mean_absolute_difference_in_changes_between_members_as_percent_of_their_mean_size": 14.4}, "DD-PBE0 against r²SCAN": {"on_each_member's_sign": {"agree": 8, "disagree": 0}, "on_each_pair's_order": {"agree": 24, "disagree": 0, "too_close_to_tell": 4}, "mean_difference": -0.62, "mean_absolute_difference_as_percent_of_the_mean_size": 40.6, "mean_absolute_difference_in_changes_between_members_as_percent_of_their_mean_size": 16.4}, "HISS against r²SCAN": {"on_each_member's_sign": {"agree": 8, "disagree": 0}, "on_each_pair's_order": {"agree": 23, "disagree": 0, "too_close_to_tell": 5}, "mean_difference": -0.644, "mean_absolute_difference_as_percent_of_the_mean_size": 42.1, "mean_absolute_difference_in_changes_between_members_as_percent_of_their_mean_size": 29.9}, "HSE06, relaxed against r²SCAN": {"on_each_member's_sign": {"agree": 8, "disagree": 0}, "on_each_pair's_order": {"agree": 25, "disagree": 0, "too_close_to_tell": 3}, "mean_difference": -0.214, "mean_absolute_difference_as_percent_of_the_mean_size": 14.0, "mean_absolute_difference_in_changes_between_members_as_percent_of_their_mean_size": 16.0}}}, {"quantity": "the level (+2/+1) from the conduction edge, in eV", "methods_and_checks": ["Plane-wave PAW DFT in our DFT code, in periodic amorphous cells of about 72 metal atoms that a learned potential quenched and r²SCAN relaxed. r²SCAN found the structures, and the hybrids are single points there. DD-PBE0 has 1/ε∞ of exact exchange, and HISS is a double range-separated hybrid. Each site is an O that was chosen for having the largest share of its cell's highest filled level in r²SCAN. \"HSE06, relaxed\" is no single point, but has each structure converged again in HSE06. At each charge DFT relaxed starting structures about the site. Where a first round of those gave a form of the wanted sort, with an even number of electrons, a learned potential proposed more. The lowest form of that sort was taken, which needn't be the lowest in the cell. Where hops were searched, it then settled, step by step, into any lower minimum that it reaches with its charge kept, either over less than 0.2 eV or, if that minimum is no hop away, by a way no higher than its lowest hop. The film wasn't annealed about it. No atom comes or goes, and charge 0 is the perfect film. At +2 two O are bonded, as a peroxide. The first starts lay within about 3.5 Å of the chosen O, and were followed wherever they relaxed to. At +1 one hole is trapped, within 4.2 Å of the chosen O, and may lie on other atoms. A single hole counts as trapped if two atoms have at least 0.45 of its spin in r²SCAN, by Hirshfeld's moments. r²SCAN tends to spread a hole, and to distort the film too little about it. It may find none where a hybrid would, and the hybrids' single points may bind one too weakly. That, or a missed form, would make the correlation energy U too low. So a hole was also relaxed in HSE06 directly, with the metals pushed back from one O near the defect, and the spin set there. It began from r²SCAN's lowest minimum, or from the form with no hole, and r²SCAN's starts may include its result. In \"HSE06, relaxed\", levels and comparisons between sites take the lower of the two forms, unless that hole went over 4.2 Å away. Where it's over 0.1 eV the lower, those comparisons leave out the other methods' values that involve this charge, as a film's means always do. They leave out those values in every method where HSE06's hole didn't stay at the defect, and r²SCAN's lies over 0.2 eV above one that spread or went elsewhere. A formation energy has the Fermi level at the same method's conduction edge and has Kumagai and Oba's correction for a charge's images. A level (q/q′) is the Fermi level at which those charges' lowest forms tie. Unless they say otherwise, levels are counted from the same method's conduction edge in the perfect cell, with its atoms at rest, so a positive one is in the band. The valence edge is that cell's highest filled level, and a level under it means that the holes would rather be in the band. Two charges' forms may lie at different places, and what is calculated from both then includes the energy of that move. A site that has no such form, as one that traps nothing, has no value. At 30 sites of ten such defects in three compositions, r²SCAN's search was repeated with up to twice the starts and other random shakes. Of their 55 forms, 51 kept their energy within 0.05 eV. The other four differed by 0.3 to 0.5 eV (20 to 35% of r²SCAN's mean gap), two each way, so a search can miss a lower form. In cells four times as large, relaxed again in r²SCAN at the lower cutoff and with no new search, 55 formation energies moved by 0.13 eV, and 39 levels by 0.12 (root mean squares; both about 9% of that gap). Those of charged added O, of two holes and of two trapped electrons moved by up to 0.5. One lone hole spread further there. At the same structures, 16 r²SCAN levels differed in VASP by 0.04 eV, and 47 formation energies by 0.08 (root mean squares; 3 and 6% of that gap). From each method's conduction edge, 27 two-electron levels of added O, and of N, F or Cl in an O's place, lay on average 0.60 eV higher in r²SCAN than in the RPA with G₀W₀'s edge, and 0.42 higher in HSE06 (20 and 14% of G₀W₀'s gap). DD-PBE0's and HISS's differed from the RPA's by 2 and 4% of it (root mean squares). No energy or level of this defect in an amorphous film was compared with a measurement, so those and their trends with composition are unchecked. We found no sound measured energy of a peroxide of In, Ga or Zn. In crystals, the enthalpies of making Li₂O₂, SrO₂ and BaO₂ from their metals' oxides and O₂ were compared with measured ones, at 298 K and with r²SCAN's harmonic modes. HSE06's were too high by 0.29 eV for each added O (a root mean square; 49% of their size), which misses our bar of 0.2 eV, DD-PBE0's by 49%, HISS's by 41% and r²SCAN's by 27%. HSE06's changes between metals were off by 17% of the measured changes, within our bar of 50%. In crystalline β-Ga₂O₃ a spin resonance is put down to a hole that traps itself on one O, though that is disputed. r²SCAN's search found none there, which is a miss. HSE06's direct relaxation was added after that, and so doesn't count, but traps one, with its level 0.14 eV (3% of the gap) over the valence edge. HSE06's gap of amorphous InGaZnO₄ is 21% under measured ones, and DD-PBE0's and HISS's are 8 to 9% over."], "members": [{"member": "cell 1, site 148", "note": "Its defect led to a lower form of the cell. Its charges' forms lie 3.3 Å apart.", "HSE06, relaxed": -1.15}, {"member": "cell 2, site 101", "r²SCAN": -1.08, "HSE06": -1.01, "DD-PBE0": -1.42, "HISS": -1.35, "HSE06, relaxed": -1.03}, {"member": "cell 3, site 155", "note": "Its charges' forms lie 3.5 Å apart.", "HSE06, relaxed": -1.9}, {"member": "cell 4, site 154", "note": "Its charges' forms lie 2.5 Å apart.", "r²SCAN": -1.7, "HSE06": -1.74, "DD-PBE0": -2.18, "HISS": -2.25, "HSE06, relaxed": -1.81}, {"member": "cell 5, site 133", "note": "Its defect led to a lower form of the cell. Its charges' forms lie 4.8 Å apart.", "r²SCAN": -1.42, "HSE06": -1.25, "DD-PBE0": -1.68, "HISS": -1.66, "HSE06, relaxed": -1.31}, {"member": "cell 6, site 135", "note": "Its defect led to a lower form of the cell. Its charges' forms lie 3.2 Å apart.", "r²SCAN": -1.0, "HSE06": -1.06, "DD-PBE0": -1.53, "HISS": -1.61, "HSE06, relaxed": -1.09}, {"member": "cell 8, site 159", "r²SCAN": -1.34, "HSE06": -1.32, "DD-PBE0": -1.76, "HISS": -1.82, "HSE06, relaxed": -1.36}], "agreement": {"margin": 0.05, "all methods": {"on_each_member's_sign": {"agree": 5, "disagree": 0}, "on_each_pair's_order": {"agree": 7, "disagree": 2, "too_close_to_tell": 1}}, "r²SCAN against HSE06, relaxed": {"on_each_member's_sign": {"agree": 5, "disagree": 0}, "on_each_pair's_order": {"agree": 8, "disagree": 1, "too_close_to_tell": 1}, "mean_difference": 0.012, "mean_absolute_difference_as_percent_of_the_mean_size": 5.8, "mean_absolute_difference_in_changes_between_members_as_percent_of_their_mean_size": 31.7}, "HSE06 against HSE06, relaxed": {"on_each_member's_sign": {"agree": 5, "disagree": 0}, "on_each_pair's_order": {"agree": 8, "disagree": 0, "too_close_to_tell": 2}, "mean_difference": 0.044, "mean_absolute_difference_as_percent_of_the_mean_size": 3.3, "mean_absolute_difference_in_changes_between_members_as_percent_of_their_mean_size": 7.1}, "DD-PBE0 against HSE06, relaxed": {"on_each_member's_sign": {"agree": 5, "disagree": 0}, "on_each_pair's_order": {"agree": 9, "disagree": 0, "too_close_to_tell": 1}, "mean_difference": -0.394, "mean_absolute_difference_as_percent_of_the_mean_size": 29.8, "mean_absolute_difference_in_changes_between_members_as_percent_of_their_mean_size": 9.3}, "HISS against HSE06, relaxed": {"on_each_member's_sign": {"agree": 5, "disagree": 0}, "on_each_pair's_order": {"agree": 8, "disagree": 0, "too_close_to_tell": 2}, "mean_difference": -0.418, "mean_absolute_difference_as_percent_of_the_mean_size": 31.7, "mean_absolute_difference_in_changes_between_members_as_percent_of_their_mean_size": 27.9}}}, {"quantity": "the level (+1/0) from the conduction edge, in eV", "methods_and_checks": ["Plane-wave PAW DFT in our DFT code, in periodic amorphous cells of about 72 metal atoms that a learned potential quenched and r²SCAN relaxed. r²SCAN found the structures, and the hybrids are single points there. DD-PBE0 has 1/ε∞ of exact exchange, and HISS is a double range-separated hybrid. Each site is an O that was chosen for having the largest share of its cell's highest filled level in r²SCAN. \"HSE06, relaxed\" is no single point, but has each structure converged again in HSE06. At each charge DFT relaxed starting structures about the site. Where a first round of those gave a form of the wanted sort, with an even number of electrons, a learned potential proposed more. The lowest form of that sort was taken, which needn't be the lowest in the cell. Where hops were searched, it then settled, step by step, into any lower minimum that it reaches with its charge kept, either over less than 0.2 eV or, if that minimum is no hop away, by a way no higher than its lowest hop. The film wasn't annealed about it. No atom comes or goes, and charge 0 is the perfect film. At +2 two O are bonded, as a peroxide. The first starts lay within about 3.5 Å of the chosen O, and were followed wherever they relaxed to. At +1 one hole is trapped, within 4.2 Å of the chosen O, and may lie on other atoms. A single hole counts as trapped if two atoms have at least 0.45 of its spin in r²SCAN, by Hirshfeld's moments. r²SCAN tends to spread a hole, and to distort the film too little about it. It may find none where a hybrid would, and the hybrids' single points may bind one too weakly. That, or a missed form, would make the correlation energy U too low. So a hole was also relaxed in HSE06 directly, with the metals pushed back from one O near the defect, and the spin set there. It began from r²SCAN's lowest minimum, or from the form with no hole, and r²SCAN's starts may include its result. In \"HSE06, relaxed\", levels and comparisons between sites take the lower of the two forms, unless that hole went over 4.2 Å away. Where it's over 0.1 eV the lower, those comparisons leave out the other methods' values that involve this charge, as a film's means always do. They leave out those values in every method where HSE06's hole didn't stay at the defect, and r²SCAN's lies over 0.2 eV above one that spread or went elsewhere. A formation energy has the Fermi level at the same method's conduction edge and has Kumagai and Oba's correction for a charge's images. A level (q/q′) is the Fermi level at which those charges' lowest forms tie. Unless they say otherwise, levels are counted from the same method's conduction edge in the perfect cell, with its atoms at rest, so a positive one is in the band. The valence edge is that cell's highest filled level, and a level under it means that the holes would rather be in the band. Two charges' forms may lie at different places, and what is calculated from both then includes the energy of that move. A site that has no such form, as one that traps nothing, has no value. At 30 sites of ten such defects in three compositions, r²SCAN's search was repeated with up to twice the starts and other random shakes. Of their 55 forms, 51 kept their energy within 0.05 eV. The other four differed by 0.3 to 0.5 eV (20 to 35% of r²SCAN's mean gap), two each way, so a search can miss a lower form. In cells four times as large, relaxed again in r²SCAN at the lower cutoff and with no new search, 55 formation energies moved by 0.13 eV, and 39 levels by 0.12 (root mean squares; both about 9% of that gap). Those of charged added O, of two holes and of two trapped electrons moved by up to 0.5. One lone hole spread further there. At the same structures, 16 r²SCAN levels differed in VASP by 0.04 eV, and 47 formation energies by 0.08 (root mean squares; 3 and 6% of that gap). From each method's conduction edge, 27 two-electron levels of added O, and of N, F or Cl in an O's place, lay on average 0.60 eV higher in r²SCAN than in the RPA with G₀W₀'s edge, and 0.42 higher in HSE06 (20 and 14% of G₀W₀'s gap). DD-PBE0's and HISS's differed from the RPA's by 2 and 4% of it (root mean squares). No energy or level of this defect in an amorphous film was compared with a measurement, so those and their trends with composition are unchecked. We found no sound measured energy of a peroxide of In, Ga or Zn. In crystals, the enthalpies of making Li₂O₂, SrO₂ and BaO₂ from their metals' oxides and O₂ were compared with measured ones, at 298 K and with r²SCAN's harmonic modes. HSE06's were too high by 0.29 eV for each added O (a root mean square; 49% of their size), which misses our bar of 0.2 eV, DD-PBE0's by 49%, HISS's by 41% and r²SCAN's by 27%. HSE06's changes between metals were off by 17% of the measured changes, within our bar of 50%. In crystalline β-Ga₂O₃ a spin resonance is put down to a hole that traps itself on one O, though that is disputed. r²SCAN's search found none there, which is a miss. HSE06's direct relaxation was added after that, and so doesn't count, but traps one, with its level 0.14 eV (3% of the gap) over the valence edge. HSE06's gap of amorphous InGaZnO₄ is 21% under measured ones, and DD-PBE0's and HISS's are 8 to 9% over."], "members": [{"member": "cell 1, site 148", "note": "Its defect led to a lower form of the cell.", "HSE06, relaxed": -2.84}, {"member": "cell 2, site 101", "r²SCAN": -1.45, "HSE06": -1.89, "DD-PBE0": -2.35, "HISS": -2.4, "HSE06, relaxed": -1.9}, {"member": "cell 3, site 155", "HSE06, relaxed": -2.29}, {"member": "cell 4, site 154", "r²SCAN": -1.79, "HSE06": -2.13, "DD-PBE0": -2.55, "HISS": -2.53, "HSE06, relaxed": -2.14}, {"member": "cell 5, site 133", "note": "Its defect led to a lower form of the cell.", "r²SCAN": -1.75, "HSE06": -2.16, "DD-PBE0": -2.59, "HISS": -2.57, "HSE06, relaxed": -2.13}, {"member": "cell 6, site 135", "note": "Its defect led to a lower form of the cell.", "r²SCAN": -1.71, "HSE06": -2.08, "DD-PBE0": -2.52, "HISS": -2.54, "HSE06, relaxed": -2.09}, {"member": "cell 8, site 159", "r²SCAN": -1.51, "HSE06": -1.94, "DD-PBE0": -2.39, "HISS": -2.45, "HSE06, relaxed": -1.96}], "agreement": {"margin": 0.05, "all methods": {"on_each_member's_sign": {"agree": 5, "disagree": 0}, "on_each_pair's_order": {"agree": 6, "disagree": 0, "too_close_to_tell": 4}}, "r²SCAN against HSE06, relaxed": {"on_each_member's_sign": {"agree": 5, "disagree": 0}, "on_each_pair's_order": {"agree": 7, "disagree": 0, "too_close_to_tell": 3}, "mean_difference": 0.402, "mean_absolute_difference_as_percent_of_the_mean_size": 19.7, "mean_absolute_difference_in_changes_between_members_as_percent_of_their_mean_size": 41.5}, "HSE06 against HSE06, relaxed": {"on_each_member's_sign": {"agree": 5, "disagree": 0}, "on_each_pair's_order": {"agree": 6, "disagree": 0, "too_close_to_tell": 4}, "mean_difference": 0.004, "mean_absolute_difference_as_percent_of_the_mean_size": 0.8, "mean_absolute_difference_in_changes_between_members_as_percent_of_their_mean_size": 15.4}, "DD-PBE0 against HSE06, relaxed": {"on_each_member's_sign": {"agree": 5, "disagree": 0}, "on_each_pair's_order": {"agree": 6, "disagree": 0, "too_close_to_tell": 4}, "mean_difference": -0.436, "mean_absolute_difference_as_percent_of_the_mean_size": 21.3, "mean_absolute_difference_in_changes_between_members_as_percent_of_their_mean_size": 18.5}, "HISS against HSE06, relaxed": {"on_each_member's_sign": {"agree": 5, "disagree": 0}, "on_each_pair's_order": {"agree": 6, "disagree": 0, "too_close_to_tell": 4}, "mean_difference": -0.454, "mean_absolute_difference_as_percent_of_the_mean_size": 22.2, "mean_absolute_difference_in_changes_between_members_as_percent_of_their_mean_size": 41.5}}}, {"quantity": "the level (+2/0) over the valence edge, in eV", "methods_and_checks": ["Plane-wave PAW DFT in our DFT code, in periodic amorphous cells of about 72 metal atoms that a learned potential quenched and r²SCAN relaxed. r²SCAN found the structures, and the hybrids are single points there. DD-PBE0 has 1/ε∞ of exact exchange, and HISS is a double range-separated hybrid. Each site is an O that was chosen for having the largest share of its cell's highest filled level in r²SCAN. \"HSE06, relaxed\" is no single point, but has each structure converged again in HSE06. At each charge DFT relaxed starting structures about the site. Where a first round of those gave a form of the wanted sort, with an even number of electrons, a learned potential proposed more. The lowest form of that sort was taken, which needn't be the lowest in the cell. Where hops were searched, it then settled, step by step, into any lower minimum that it reaches with its charge kept, either over less than 0.2 eV or, if that minimum is no hop away, by a way no higher than its lowest hop. The film wasn't annealed about it. No atom comes or goes, and charge 0 is the perfect film. At +2 two O are bonded, as a peroxide. The first starts lay within about 3.5 Å of the chosen O, and were followed wherever they relaxed to. At +1 one hole is trapped, within 4.2 Å of the chosen O, and may lie on other atoms. A single hole counts as trapped if two atoms have at least 0.45 of its spin in r²SCAN, by Hirshfeld's moments. r²SCAN tends to spread a hole, and to distort the film too little about it. It may find none where a hybrid would, and the hybrids' single points may bind one too weakly. That, or a missed form, would make the correlation energy U too low. So a hole was also relaxed in HSE06 directly, with the metals pushed back from one O near the defect, and the spin set there. It began from r²SCAN's lowest minimum, or from the form with no hole, and r²SCAN's starts may include its result. In \"HSE06, relaxed\", levels and comparisons between sites take the lower of the two forms, unless that hole went over 4.2 Å away. Where it's over 0.1 eV the lower, those comparisons leave out the other methods' values that involve this charge, as a film's means always do. They leave out those values in every method where HSE06's hole didn't stay at the defect, and r²SCAN's lies over 0.2 eV above one that spread or went elsewhere. A formation energy has the Fermi level at the same method's conduction edge and has Kumagai and Oba's correction for a charge's images. A level (q/q′) is the Fermi level at which those charges' lowest forms tie. Unless they say otherwise, levels are counted from the same method's conduction edge in the perfect cell, with its atoms at rest, so a positive one is in the band. The valence edge is that cell's highest filled level, and a level under it means that the holes would rather be in the band. Two charges' forms may lie at different places, and what is calculated from both then includes the energy of that move. A site that has no such form, as one that traps nothing, has no value. At 30 sites of ten such defects in three compositions, r²SCAN's search was repeated with up to twice the starts and other random shakes. Of their 55 forms, 51 kept their energy within 0.05 eV. The other four differed by 0.3 to 0.5 eV (20 to 35% of r²SCAN's mean gap), two each way, so a search can miss a lower form. In cells four times as large, relaxed again in r²SCAN at the lower cutoff and with no new search, 55 formation energies moved by 0.13 eV, and 39 levels by 0.12 (root mean squares; both about 9% of that gap). Those of charged added O, of two holes and of two trapped electrons moved by up to 0.5. One lone hole spread further there. At the same structures, 16 r²SCAN levels differed in VASP by 0.04 eV, and 47 formation energies by 0.08 (root mean squares; 3 and 6% of that gap). From each method's conduction edge, 27 two-electron levels of added O, and of N, F or Cl in an O's place, lay on average 0.60 eV higher in r²SCAN than in the RPA with G₀W₀'s edge, and 0.42 higher in HSE06 (20 and 14% of G₀W₀'s gap). DD-PBE0's and HISS's differed from the RPA's by 2 and 4% of it (root mean squares). No energy or level of this defect in an amorphous film was compared with a measurement, so those and their trends with composition are unchecked. We found no sound measured energy of a peroxide of In, Ga or Zn. In crystals, the enthalpies of making Li₂O₂, SrO₂ and BaO₂ from their metals' oxides and O₂ were compared with measured ones, at 298 K and with r²SCAN's harmonic modes. HSE06's were too high by 0.29 eV for each added O (a root mean square; 49% of their size), which misses our bar of 0.2 eV, DD-PBE0's by 49%, HISS's by 41% and r²SCAN's by 27%. HSE06's changes between metals were off by 17% of the measured changes, within our bar of 50%. In crystalline β-Ga₂O₃ a spin resonance is put down to a hole that traps itself on one O, though that is disputed. r²SCAN's search found none there, which is a miss. HSE06's direct relaxation was added after that, and so doesn't count, but traps one, with its level 0.14 eV (3% of the gap) over the valence edge. HSE06's gap of amorphous InGaZnO₄ is 21% under measured ones, and DD-PBE0's and HISS's are 8 to 9% over."], "members": [{"member": "cell 1, site 148", "note": "Its defect led to a lower form of the cell.", "r²SCAN": -0.02, "HSE06": 0.92, "DD-PBE0": 1.49, "HISS": 1.39, "HSE06, relaxed": 0.95}, {"member": "cell 2, site 101", "r²SCAN": 0.33, "HSE06": 1.22, "DD-PBE0": 1.8, "HISS": 1.76, "HSE06, relaxed": 1.22}, {"member": "cell 3, site 155", "r²SCAN": -0.23, "HSE06": 0.69, "DD-PBE0": 1.26, "HISS": 1.12, "HSE06, relaxed": 0.75}, {"member": "cell 4, site 154", "r²SCAN": -0.04, "HSE06": 0.9, "DD-PBE0": 1.48, "HISS": 1.39, "HSE06, relaxed": 0.92}, {"member": "cell 5, site 133", "note": "Its defect led to a lower form of the cell.", "r²SCAN": -0.05, "HSE06": 0.91, "DD-PBE0": 1.49, "HISS": 1.45, "HSE06, relaxed": 0.93}, {"member": "cell 6, site 135", "note": "Its defect led to a lower form of the cell.", "r²SCAN": 0.33, "HSE06": 1.26, "DD-PBE0": 1.82, "HISS": 1.68, "HSE06, relaxed": 1.3}, {"member": "cell 7, site 167", "note": "Its defect led to a lower form of the cell.", "r²SCAN": 0.11, "HSE06": 1.07, "DD-PBE0": 1.65, "HISS": 1.61, "HSE06, relaxed": 1.12}, {"member": "cell 8, site 159", "r²SCAN": -0.03, "HSE06": 0.87, "DD-PBE0": 1.44, "HISS": 1.34, "HSE06, relaxed": 0.93}], "agreement": {"margin": 0.05, "all methods": {"on_each_member's_sign": {"agree": 3, "disagree": 1, "too_close_to_tell": 4}, "on_each_pair's_order": {"agree": 21, "disagree": 1, "too_close_to_tell": 6}}, "HSE06 against r²SCAN": {"on_each_member's_sign": {"agree": 3, "disagree": 1, "too_close_to_tell": 4}, "on_each_pair's_order": {"agree": 21, "disagree": 0, "too_close_to_tell": 7}, "mean_difference": 0.93, "mean_absolute_difference_as_percent_of_the_mean_size": 652.6, "mean_absolute_difference_in_changes_between_members_as_percent_of_their_mean_size": 13.7}, "DD-PBE0 against r²SCAN": {"on_each_member's_sign": {"agree": 3, "disagree": 1, "too_close_to_tell": 4}, "on_each_pair's_order": {"agree": 21, "disagree": 0, "too_close_to_tell": 7}, "mean_difference": 1.5, "mean_absolute_difference_as_percent_of_the_mean_size": 1055.3, "mean_absolute_difference_in_changes_between_members_as_percent_of_their_mean_size": 15.1}, "HISS against r²SCAN": {"on_each_member's_sign": {"agree": 3, "disagree": 1, "too_close_to_tell": 4}, "on_each_pair's_order": {"agree": 21, "disagree": 0, "too_close_to_tell": 7}, "mean_difference": 1.42, "mean_absolute_difference_as_percent_of_the_mean_size": 994.7, "mean_absolute_difference_in_changes_between_members_as_percent_of_their_mean_size": 31.8}, "HSE06, relaxed against r²SCAN": {"on_each_member's_sign": {"agree": 3, "disagree": 1, "too_close_to_tell": 4}, "on_each_pair's_order": {"agree": 21, "disagree": 0, "too_close_to_tell": 7}, "mean_difference": 0.965, "mean_absolute_difference_as_percent_of_the_mean_size": 677.2, "mean_absolute_difference_in_changes_between_members_as_percent_of_their_mean_size": 15.9}}}, {"quantity": "the level (+2/+1) over the valence edge, in eV", "methods_and_checks": ["Plane-wave PAW DFT in our DFT code, in periodic amorphous cells of about 72 metal atoms that a learned potential quenched and r²SCAN relaxed. r²SCAN found the structures, and the hybrids are single points there. DD-PBE0 has 1/ε∞ of exact exchange, and HISS is a double range-separated hybrid. Each site is an O that was chosen for having the largest share of its cell's highest filled level in r²SCAN. \"HSE06, relaxed\" is no single point, but has each structure converged again in HSE06. At each charge DFT relaxed starting structures about the site. Where a first round of those gave a form of the wanted sort, with an even number of electrons, a learned potential proposed more. The lowest form of that sort was taken, which needn't be the lowest in the cell. Where hops were searched, it then settled, step by step, into any lower minimum that it reaches with its charge kept, either over less than 0.2 eV or, if that minimum is no hop away, by a way no higher than its lowest hop. The film wasn't annealed about it. No atom comes or goes, and charge 0 is the perfect film. At +2 two O are bonded, as a peroxide. The first starts lay within about 3.5 Å of the chosen O, and were followed wherever they relaxed to. At +1 one hole is trapped, within 4.2 Å of the chosen O, and may lie on other atoms. A single hole counts as trapped if two atoms have at least 0.45 of its spin in r²SCAN, by Hirshfeld's moments. r²SCAN tends to spread a hole, and to distort the film too little about it. It may find none where a hybrid would, and the hybrids' single points may bind one too weakly. That, or a missed form, would make the correlation energy U too low. So a hole was also relaxed in HSE06 directly, with the metals pushed back from one O near the defect, and the spin set there. It began from r²SCAN's lowest minimum, or from the form with no hole, and r²SCAN's starts may include its result. In \"HSE06, relaxed\", levels and comparisons between sites take the lower of the two forms, unless that hole went over 4.2 Å away. Where it's over 0.1 eV the lower, those comparisons leave out the other methods' values that involve this charge, as a film's means always do. They leave out those values in every method where HSE06's hole didn't stay at the defect, and r²SCAN's lies over 0.2 eV above one that spread or went elsewhere. A formation energy has the Fermi level at the same method's conduction edge and has Kumagai and Oba's correction for a charge's images. A level (q/q′) is the Fermi level at which those charges' lowest forms tie. Unless they say otherwise, levels are counted from the same method's conduction edge in the perfect cell, with its atoms at rest, so a positive one is in the band. The valence edge is that cell's highest filled level, and a level under it means that the holes would rather be in the band. Two charges' forms may lie at different places, and what is calculated from both then includes the energy of that move. A site that has no such form, as one that traps nothing, has no value. At 30 sites of ten such defects in three compositions, r²SCAN's search was repeated with up to twice the starts and other random shakes. Of their 55 forms, 51 kept their energy within 0.05 eV. The other four differed by 0.3 to 0.5 eV (20 to 35% of r²SCAN's mean gap), two each way, so a search can miss a lower form. In cells four times as large, relaxed again in r²SCAN at the lower cutoff and with no new search, 55 formation energies moved by 0.13 eV, and 39 levels by 0.12 (root mean squares; both about 9% of that gap). Those of charged added O, of two holes and of two trapped electrons moved by up to 0.5. One lone hole spread further there. At the same structures, 16 r²SCAN levels differed in VASP by 0.04 eV, and 47 formation energies by 0.08 (root mean squares; 3 and 6% of that gap). From each method's conduction edge, 27 two-electron levels of added O, and of N, F or Cl in an O's place, lay on average 0.60 eV higher in r²SCAN than in the RPA with G₀W₀'s edge, and 0.42 higher in HSE06 (20 and 14% of G₀W₀'s gap). DD-PBE0's and HISS's differed from the RPA's by 2 and 4% of it (root mean squares). No energy or level of this defect in an amorphous film was compared with a measurement, so those and their trends with composition are unchecked. We found no sound measured energy of a peroxide of In, Ga or Zn. In crystals, the enthalpies of making Li₂O₂, SrO₂ and BaO₂ from their metals' oxides and O₂ were compared with measured ones, at 298 K and with r²SCAN's harmonic modes. HSE06's were too high by 0.29 eV for each added O (a root mean square; 49% of their size), which misses our bar of 0.2 eV, DD-PBE0's by 49%, HISS's by 41% and r²SCAN's by 27%. HSE06's changes between metals were off by 17% of the measured changes, within our bar of 50%. In crystalline β-Ga₂O₃ a spin resonance is put down to a hole that traps itself on one O, though that is disputed. r²SCAN's search found none there, which is a miss. HSE06's direct relaxation was added after that, and so doesn't count, but traps one, with its level 0.14 eV (3% of the gap) over the valence edge. HSE06's gap of amorphous InGaZnO₄ is 21% under measured ones, and DD-PBE0's and HISS's are 8 to 9% over."], "members": [{"member": "cell 1, site 148", "note": "Its defect led to a lower form of the cell. Its charges' forms lie 3.3 Å apart.", "HSE06, relaxed": 1.8}, {"member": "cell 2, site 101", "r²SCAN": 0.51, "HSE06": 1.66, "DD-PBE0": 2.27, "HISS": 2.29, "HSE06, relaxed": 1.66}, {"member": "cell 3, site 155", "note": "Its charges' forms lie 3.5 Å apart.", "HSE06, relaxed": 0.95}, {"member": "cell 4, site 154", "note": "Its charges' forms lie 2.5 Å apart.", "r²SCAN": 0.0, "HSE06": 1.09, "DD-PBE0": 1.66, "HISS": 1.53, "HSE06, relaxed": 1.09}, {"member": "cell 5, site 133", "note": "Its defect led to a lower form of the cell. Its charges' forms lie 4.8 Å apart.", "r²SCAN": 0.12, "HSE06": 1.37, "DD-PBE0": 1.94, "HISS": 1.9, "HSE06, relaxed": 1.34}, {"member": "cell 6, site 135", "note": "Its defect led to a lower form of the cell. Its charges' forms lie 3.2 Å apart.", "r²SCAN": 0.68, "HSE06": 1.78, "DD-PBE0": 2.32, "HISS": 2.14, "HSE06, relaxed": 1.8}, {"member": "cell 8, site 159", "r²SCAN": 0.06, "HSE06": 1.18, "DD-PBE0": 1.76, "HISS": 1.65, "HSE06, relaxed": 1.23}], "agreement": {"margin": 0.05, "all methods": {"on_each_member's_sign": {"agree": 4, "disagree": 0, "too_close_to_tell": 1}, "on_each_pair's_order": {"agree": 9, "disagree": 1}}, "r²SCAN against HSE06, relaxed": {"on_each_member's_sign": {"agree": 4, "disagree": 0, "too_close_to_tell": 1}, "on_each_pair's_order": {"agree": 10, "disagree": 0}, "mean_difference": -1.15, "mean_absolute_difference_as_percent_of_the_mean_size": 80.8, "mean_absolute_difference_in_changes_between_members_as_percent_of_their_mean_size": 16.8}, "HSE06 against HSE06, relaxed": {"on_each_member's_sign": {"agree": 5, "disagree": 0}, "on_each_pair's_order": {"agree": 10, "disagree": 0}, "mean_difference": -0.008, "mean_absolute_difference_as_percent_of_the_mean_size": 1.4, "mean_absolute_difference_in_changes_between_members_as_percent_of_their_mean_size": 9.7}, "DD-PBE0 against HSE06, relaxed": {"on_each_member's_sign": {"agree": 5, "disagree": 0}, "on_each_pair's_order": {"agree": 9, "disagree": 0, "too_close_to_tell": 1}, "mean_difference": 0.566, "mean_absolute_difference_as_percent_of_the_mean_size": 39.7, "mean_absolute_difference_in_changes_between_members_as_percent_of_their_mean_size": 13.5}, "HISS against HSE06, relaxed": {"on_each_member's_sign": {"agree": 5, "disagree": 0}, "on_each_pair's_order": {"agree": 9, "disagree": 1}, "mean_difference": 0.478, "mean_absolute_difference_as_percent_of_the_mean_size": 33.6, "mean_absolute_difference_in_changes_between_members_as_percent_of_their_mean_size": 38.9}}}, {"quantity": "the level (+1/0) over the valence edge, in eV", "methods_and_checks": ["Plane-wave PAW DFT in our DFT code, in periodic amorphous cells of about 72 metal atoms that a learned potential quenched and r²SCAN relaxed. r²SCAN found the structures, and the hybrids are single points there. DD-PBE0 has 1/ε∞ of exact exchange, and HISS is a double range-separated hybrid. Each site is an O that was chosen for having the largest share of its cell's highest filled level in r²SCAN. \"HSE06, relaxed\" is no single point, but has each structure converged again in HSE06. At each charge DFT relaxed starting structures about the site. Where a first round of those gave a form of the wanted sort, with an even number of electrons, a learned potential proposed more. The lowest form of that sort was taken, which needn't be the lowest in the cell. Where hops were searched, it then settled, step by step, into any lower minimum that it reaches with its charge kept, either over less than 0.2 eV or, if that minimum is no hop away, by a way no higher than its lowest hop. The film wasn't annealed about it. No atom comes or goes, and charge 0 is the perfect film. At +2 two O are bonded, as a peroxide. The first starts lay within about 3.5 Å of the chosen O, and were followed wherever they relaxed to. At +1 one hole is trapped, within 4.2 Å of the chosen O, and may lie on other atoms. A single hole counts as trapped if two atoms have at least 0.45 of its spin in r²SCAN, by Hirshfeld's moments. r²SCAN tends to spread a hole, and to distort the film too little about it. It may find none where a hybrid would, and the hybrids' single points may bind one too weakly. That, or a missed form, would make the correlation energy U too low. So a hole was also relaxed in HSE06 directly, with the metals pushed back from one O near the defect, and the spin set there. It began from r²SCAN's lowest minimum, or from the form with no hole, and r²SCAN's starts may include its result. In \"HSE06, relaxed\", levels and comparisons between sites take the lower of the two forms, unless that hole went over 4.2 Å away. Where it's over 0.1 eV the lower, those comparisons leave out the other methods' values that involve this charge, as a film's means always do. They leave out those values in every method where HSE06's hole didn't stay at the defect, and r²SCAN's lies over 0.2 eV above one that spread or went elsewhere. A formation energy has the Fermi level at the same method's conduction edge and has Kumagai and Oba's correction for a charge's images. A level (q/q′) is the Fermi level at which those charges' lowest forms tie. Unless they say otherwise, levels are counted from the same method's conduction edge in the perfect cell, with its atoms at rest, so a positive one is in the band. The valence edge is that cell's highest filled level, and a level under it means that the holes would rather be in the band. Two charges' forms may lie at different places, and what is calculated from both then includes the energy of that move. A site that has no such form, as one that traps nothing, has no value. At 30 sites of ten such defects in three compositions, r²SCAN's search was repeated with up to twice the starts and other random shakes. Of their 55 forms, 51 kept their energy within 0.05 eV. The other four differed by 0.3 to 0.5 eV (20 to 35% of r²SCAN's mean gap), two each way, so a search can miss a lower form. In cells four times as large, relaxed again in r²SCAN at the lower cutoff and with no new search, 55 formation energies moved by 0.13 eV, and 39 levels by 0.12 (root mean squares; both about 9% of that gap). Those of charged added O, of two holes and of two trapped electrons moved by up to 0.5. One lone hole spread further there. At the same structures, 16 r²SCAN levels differed in VASP by 0.04 eV, and 47 formation energies by 0.08 (root mean squares; 3 and 6% of that gap). From each method's conduction edge, 27 two-electron levels of added O, and of N, F or Cl in an O's place, lay on average 0.60 eV higher in r²SCAN than in the RPA with G₀W₀'s edge, and 0.42 higher in HSE06 (20 and 14% of G₀W₀'s gap). DD-PBE0's and HISS's differed from the RPA's by 2 and 4% of it (root mean squares). No energy or level of this defect in an amorphous film was compared with a measurement, so those and their trends with composition are unchecked. We found no sound measured energy of a peroxide of In, Ga or Zn. In crystals, the enthalpies of making Li₂O₂, SrO₂ and BaO₂ from their metals' oxides and O₂ were compared with measured ones, at 298 K and with r²SCAN's harmonic modes. HSE06's were too high by 0.29 eV for each added O (a root mean square; 49% of their size), which misses our bar of 0.2 eV, DD-PBE0's by 49%, HISS's by 41% and r²SCAN's by 27%. HSE06's changes between metals were off by 17% of the measured changes, within our bar of 50%. In crystalline β-Ga₂O₃ a spin resonance is put down to a hole that traps itself on one O, though that is disputed. r²SCAN's search found none there, which is a miss. HSE06's direct relaxation was added after that, and so doesn't count, but traps one, with its level 0.14 eV (3% of the gap) over the valence edge. HSE06's gap of amorphous InGaZnO₄ is 21% under measured ones, and DD-PBE0's and HISS's are 8 to 9% over."], "members": [{"member": "cell 1, site 148", "note": "Its defect led to a lower form of the cell.", "HSE06, relaxed": 0.11}, {"member": "cell 2, site 101", "r²SCAN": 0.14, "HSE06": 0.78, "DD-PBE0": 1.34, "HISS": 1.23, "HSE06, relaxed": 0.78}, {"member": "cell 3, site 155", "HSE06, relaxed": 0.56}, {"member": "cell 4, site 154", "r²SCAN": -0.09, "HSE06": 0.7, "DD-PBE0": 1.3, "HISS": 1.26, "HSE06, relaxed": 0.75}, {"member": "cell 5, site 133", "note": "Its defect led to a lower form of the cell.", "r²SCAN": -0.21, "HSE06": 0.45, "DD-PBE0": 1.03, "HISS": 0.99, "HSE06, relaxed": 0.52}, {"member": "cell 6, site 135", "note": "Its defect led to a lower form of the cell.", "r²SCAN": -0.03, "HSE06": 0.75, "DD-PBE0": 1.33, "HISS": 1.22, "HSE06, relaxed": 0.8}, {"member": "cell 8, site 159", "r²SCAN": -0.11, "HSE06": 0.56, "DD-PBE0": 1.12, "HISS": 1.02, "HSE06, relaxed": 0.62}], "agreement": {"margin": 0.05, "all methods": {"on_each_member's_sign": {"agree": 1, "disagree": 3, "too_close_to_tell": 1}, "on_each_pair's_order": {"agree": 5, "disagree": 0, "too_close_to_tell": 5}}, "r²SCAN against HSE06, relaxed": {"on_each_member's_sign": {"agree": 1, "disagree": 3, "too_close_to_tell": 1}, "on_each_pair's_order": {"agree": 6, "disagree": 0, "too_close_to_tell": 4}, "mean_difference": -0.754, "mean_absolute_difference_as_percent_of_the_mean_size": 108.6, "mean_absolute_difference_in_changes_between_members_as_percent_of_their_mean_size": 69.4}, "HSE06 against HSE06, relaxed": {"on_each_member's_sign": {"agree": 5, "disagree": 0}, "on_each_pair's_order": {"agree": 7, "disagree": 0, "too_close_to_tell": 3}, "mean_difference": -0.046, "mean_absolute_difference_as_percent_of_the_mean_size": 6.6, "mean_absolute_difference_in_changes_between_members_as_percent_of_their_mean_size": 20.8}, "DD-PBE0 against HSE06, relaxed": {"on_each_member's_sign": {"agree": 5, "disagree": 0}, "on_each_pair's_order": {"agree": 7, "disagree": 0, "too_close_to_tell": 3}, "mean_difference": 0.53, "mean_absolute_difference_as_percent_of_the_mean_size": 76.4, "mean_absolute_difference_in_changes_between_members_as_percent_of_their_mean_size": 22.2}, "HISS against HSE06, relaxed": {"on_each_member's_sign": {"agree": 5, "disagree": 0}, "on_each_pair's_order": {"agree": 6, "disagree": 0, "too_close_to_tell": 4}, "mean_difference": 0.45, "mean_absolute_difference_as_percent_of_the_mean_size": 64.8, "mean_absolute_difference_in_changes_between_members_as_percent_of_their_mean_size": 37.5}}}, {"quantity": "the correlation energy U, which is the second electron's level less the first's, in eV", "methods_and_checks": ["Plane-wave PAW DFT in our DFT code, in periodic amorphous cells of about 72 metal atoms that a learned potential quenched and r²SCAN relaxed. r²SCAN found the structures, and the hybrids are single points there. DD-PBE0 has 1/ε∞ of exact exchange, and HISS is a double range-separated hybrid. Each site is an O that was chosen for having the largest share of its cell's highest filled level in r²SCAN. \"HSE06, relaxed\" is no single point, but has each structure converged again in HSE06. At each charge DFT relaxed starting structures about the site. Where a first round of those gave a form of the wanted sort, with an even number of electrons, a learned potential proposed more. The lowest form of that sort was taken, which needn't be the lowest in the cell. Where hops were searched, it then settled, step by step, into any lower minimum that it reaches with its charge kept, either over less than 0.2 eV or, if that minimum is no hop away, by a way no higher than its lowest hop. The film wasn't annealed about it. No atom comes or goes, and charge 0 is the perfect film. At +2 two O are bonded, as a peroxide. The first starts lay within about 3.5 Å of the chosen O, and were followed wherever they relaxed to. At +1 one hole is trapped, within 4.2 Å of the chosen O, and may lie on other atoms. A single hole counts as trapped if two atoms have at least 0.45 of its spin in r²SCAN, by Hirshfeld's moments. r²SCAN tends to spread a hole, and to distort the film too little about it. It may find none where a hybrid would, and the hybrids' single points may bind one too weakly. That, or a missed form, would make the correlation energy U too low. So a hole was also relaxed in HSE06 directly, with the metals pushed back from one O near the defect, and the spin set there. It began from r²SCAN's lowest minimum, or from the form with no hole, and r²SCAN's starts may include its result. In \"HSE06, relaxed\", levels and comparisons between sites take the lower of the two forms, unless that hole went over 4.2 Å away. Where it's over 0.1 eV the lower, those comparisons leave out the other methods' values that involve this charge, as a film's means always do. They leave out those values in every method where HSE06's hole didn't stay at the defect, and r²SCAN's lies over 0.2 eV above one that spread or went elsewhere. A formation energy has the Fermi level at the same method's conduction edge and has Kumagai and Oba's correction for a charge's images. A level (q/q′) is the Fermi level at which those charges' lowest forms tie. Unless they say otherwise, levels are counted from the same method's conduction edge in the perfect cell, with its atoms at rest, so a positive one is in the band. The valence edge is that cell's highest filled level, and a level under it means that the holes would rather be in the band. Two charges' forms may lie at different places, and what is calculated from both then includes the energy of that move. A site that has no such form, as one that traps nothing, has no value. At 30 sites of ten such defects in three compositions, r²SCAN's search was repeated with up to twice the starts and other random shakes. Of their 55 forms, 51 kept their energy within 0.05 eV. The other four differed by 0.3 to 0.5 eV (20 to 35% of r²SCAN's mean gap), two each way, so a search can miss a lower form. In cells four times as large, relaxed again in r²SCAN at the lower cutoff and with no new search, 55 formation energies moved by 0.13 eV, and 39 levels by 0.12 (root mean squares; both about 9% of that gap). Those of charged added O, of two holes and of two trapped electrons moved by up to 0.5. One lone hole spread further there. At the same structures, 16 r²SCAN levels differed in VASP by 0.04 eV, and 47 formation energies by 0.08 (root mean squares; 3 and 6% of that gap). From each method's conduction edge, 27 two-electron levels of added O, and of N, F or Cl in an O's place, lay on average 0.60 eV higher in r²SCAN than in the RPA with G₀W₀'s edge, and 0.42 higher in HSE06 (20 and 14% of G₀W₀'s gap). DD-PBE0's and HISS's differed from the RPA's by 2 and 4% of it (root mean squares). No energy or level of this defect in an amorphous film was compared with a measurement, so those and their trends with composition are unchecked. We found no sound measured energy of a peroxide of In, Ga or Zn. In crystals, the enthalpies of making Li₂O₂, SrO₂ and BaO₂ from their metals' oxides and O₂ were compared with measured ones, at 298 K and with r²SCAN's harmonic modes. HSE06's were too high by 0.29 eV for each added O (a root mean square; 49% of their size), which misses our bar of 0.2 eV, DD-PBE0's by 49%, HISS's by 41% and r²SCAN's by 27%. HSE06's changes between metals were off by 17% of the measured changes, within our bar of 50%. In crystalline β-Ga₂O₃ a spin resonance is put down to a hole that traps itself on one O, though that is disputed. r²SCAN's search found none there, which is a miss. HSE06's direct relaxation was added after that, and so doesn't count, but traps one, with its level 0.14 eV (3% of the gap) over the valence edge. HSE06's gap of amorphous InGaZnO₄ is 21% under measured ones, and DD-PBE0's and HISS's are 8 to 9% over."], "members": [{"member": "cell 1, site 148", "note": "Its defect led to a lower form of the cell. Its charges' forms lie 3.3 Å apart.", "HSE06, relaxed": -1.69}, {"member": "cell 2, site 101", "r²SCAN": -0.38, "HSE06": -0.88, "DD-PBE0": -0.93, "HISS": -1.06, "HSE06, relaxed": -0.87}, {"member": "cell 3, site 155", "note": "Its charges' forms lie 3.5 Å apart.", "HSE06, relaxed": -0.39}, {"member": "cell 4, site 154", "note": "Its charges' forms lie 2.5 Å apart.", "r²SCAN": -0.09, "HSE06": -0.39, "DD-PBE0": -0.37, "HISS": -0.27, "HSE06, relaxed": -0.34}, {"member": "cell 5, site 133", "note": "Its defect led to a lower form of the cell. Its charges' forms lie 4.8 Å apart.", "r²SCAN": -0.33, "HSE06": -0.92, "DD-PBE0": -0.91, "HISS": -0.91, "HSE06, relaxed": -0.82}, {"member": "cell 6, site 135", "note": "Its defect led to a lower form of the cell. Its charges' forms lie 3.2 Å apart.", "r²SCAN": -0.71, "HSE06": -1.03, "DD-PBE0": -0.99, "HISS": -0.92, "HSE06, relaxed": -1.01}, {"member": "cell 8, site 159", "r²SCAN": -0.17, "HSE06": -0.63, "DD-PBE0": -0.64, "HISS": -0.64, "HSE06, relaxed": -0.6}], "agreement": {"margin": 0.05, "all methods": {"on_each_member's_sign": {"agree": 5, "disagree": 0}, "on_each_pair's_order": {"agree": 7, "disagree": 1, "too_close_to_tell": 2}}, "r²SCAN against HSE06, relaxed": {"on_each_member's_sign": {"agree": 5, "disagree": 0}, "on_each_pair's_order": {"agree": 9, "disagree": 0, "too_close_to_tell": 1}, "mean_difference": 0.392, "mean_absolute_difference_as_percent_of_the_mean_size": 53.8, "mean_absolute_difference_in_changes_between_members_as_percent_of_their_mean_size": 41.6}, "HSE06 against HSE06, relaxed": {"on_each_member's_sign": {"agree": 5, "disagree": 0}, "on_each_pair's_order": {"agree": 9, "disagree": 0, "too_close_to_tell": 1}, "mean_difference": -0.042, "mean_absolute_difference_as_percent_of_the_mean_size": 5.8, "mean_absolute_difference_in_changes_between_members_as_percent_of_their_mean_size": 13.0}, "DD-PBE0 against HSE06, relaxed": {"on_each_member's_sign": {"agree": 5, "disagree": 0}, "on_each_pair's_order": {"agree": 9, "disagree": 0, "too_close_to_tell": 1}, "mean_difference": -0.04, "mean_absolute_difference_as_percent_of_the_mean_size": 6.6, "mean_absolute_difference_in_changes_between_members_as_percent_of_their_mean_size": 15.5}, "HISS against HSE06, relaxed": {"on_each_member's_sign": {"agree": 5, "disagree": 0}, "on_each_pair's_order": {"agree": 7, "disagree": 1, "too_close_to_tell": 2}, "mean_difference": -0.032, "mean_absolute_difference_as_percent_of_the_mean_size": 13.2, "mean_absolute_difference_in_changes_between_members_as_percent_of_their_mean_size": 44.7}}}, {"quantity": "the formation energy at charge +2, in eV", "methods_and_checks": ["Plane-wave PAW DFT in our DFT code, in periodic amorphous cells of about 72 metal atoms that a learned potential quenched and r²SCAN relaxed. r²SCAN found the structures, and the hybrids are single points there. DD-PBE0 has 1/ε∞ of exact exchange, and HISS is a double range-separated hybrid. Each site is an O that was chosen for having the largest share of its cell's highest filled level in r²SCAN. \"HSE06, relaxed\" is no single point, but has each structure converged again in HSE06. At each charge DFT relaxed starting structures about the site. Where a first round of those gave a form of the wanted sort, with an even number of electrons, a learned potential proposed more. The lowest form of that sort was taken, which needn't be the lowest in the cell. Where hops were searched, it then settled, step by step, into any lower minimum that it reaches with its charge kept, either over less than 0.2 eV or, if that minimum is no hop away, by a way no higher than its lowest hop. The film wasn't annealed about it. No atom comes or goes, and charge 0 is the perfect film. At +2 two O are bonded, as a peroxide. The first starts lay within about 3.5 Å of the chosen O, and were followed wherever they relaxed to. At +1 one hole is trapped, within 4.2 Å of the chosen O, and may lie on other atoms. A single hole counts as trapped if two atoms have at least 0.45 of its spin in r²SCAN, by Hirshfeld's moments. r²SCAN tends to spread a hole, and to distort the film too little about it. It may find none where a hybrid would, and the hybrids' single points may bind one too weakly. That, or a missed form, would make the correlation energy U too low. So a hole was also relaxed in HSE06 directly, with the metals pushed back from one O near the defect, and the spin set there. It began from r²SCAN's lowest minimum, or from the form with no hole, and r²SCAN's starts may include its result. In \"HSE06, relaxed\", levels and comparisons between sites take the lower of the two forms, unless that hole went over 4.2 Å away. Where it's over 0.1 eV the lower, those comparisons leave out the other methods' values that involve this charge, as a film's means always do. They leave out those values in every method where HSE06's hole didn't stay at the defect, and r²SCAN's lies over 0.2 eV above one that spread or went elsewhere. A formation energy has the Fermi level at the same method's conduction edge and has Kumagai and Oba's correction for a charge's images. A level (q/q′) is the Fermi level at which those charges' lowest forms tie. Unless they say otherwise, levels are counted from the same method's conduction edge in the perfect cell, with its atoms at rest, so a positive one is in the band. The valence edge is that cell's highest filled level, and a level under it means that the holes would rather be in the band. Two charges' forms may lie at different places, and what is calculated from both then includes the energy of that move. A site that has no such form, as one that traps nothing, has no value. At 30 sites of ten such defects in three compositions, r²SCAN's search was repeated with up to twice the starts and other random shakes. Of their 55 forms, 51 kept their energy within 0.05 eV. The other four differed by 0.3 to 0.5 eV (20 to 35% of r²SCAN's mean gap), two each way, so a search can miss a lower form. In cells four times as large, relaxed again in r²SCAN at the lower cutoff and with no new search, 55 formation energies moved by 0.13 eV, and 39 levels by 0.12 (root mean squares; both about 9% of that gap). Those of charged added O, of two holes and of two trapped electrons moved by up to 0.5. One lone hole spread further there. At the same structures, 16 r²SCAN levels differed in VASP by 0.04 eV, and 47 formation energies by 0.08 (root mean squares; 3 and 6% of that gap). From each method's conduction edge, 27 two-electron levels of added O, and of N, F or Cl in an O's place, lay on average 0.60 eV higher in r²SCAN than in the RPA with G₀W₀'s edge, and 0.42 higher in HSE06 (20 and 14% of G₀W₀'s gap). DD-PBE0's and HISS's differed from the RPA's by 2 and 4% of it (root mean squares). No energy or level of this defect in an amorphous film was compared with a measurement, so those and their trends with composition are unchecked. We found no sound measured energy of a peroxide of In, Ga or Zn. In crystals, the enthalpies of making Li₂O₂, SrO₂ and BaO₂ from their metals' oxides and O₂ were compared with measured ones, at 298 K and with r²SCAN's harmonic modes. HSE06's were too high by 0.29 eV for each added O (a root mean square; 49% of their size), which misses our bar of 0.2 eV, DD-PBE0's by 49%, HISS's by 41% and r²SCAN's by 27%. HSE06's changes between metals were off by 17% of the measured changes, within our bar of 50%. In crystalline β-Ga₂O₃ a spin resonance is put down to a hole that traps itself on one O, though that is disputed. r²SCAN's search found none there, which is a miss. HSE06's direct relaxation was added after that, and so doesn't count, but traps one, with its level 0.14 eV (3% of the gap) over the valence edge. HSE06's gap of amorphous InGaZnO₄ is 21% under measured ones, and DD-PBE0's and HISS's are 8 to 9% over."], "members": [{"member": "cell 1, site 148", "note": "Its defect led to a lower form of the cell.", "r²SCAN": 3.57, "HSE06": 3.96, "DD-PBE0": 4.84, "HISS": 4.89, "HSE06, relaxed": 3.99}, {"member": "cell 2, site 101", "r²SCAN": 2.53, "HSE06": 2.9, "DD-PBE0": 3.76, "HISS": 3.75, "HSE06, relaxed": 2.93}, {"member": "cell 3, site 155", "r²SCAN": 3.64, "HSE06": 4.08, "DD-PBE0": 4.97, "HISS": 5.08, "HSE06, relaxed": 4.18}, {"member": "cell 4, site 154", "r²SCAN": 3.5, "HSE06": 3.87, "DD-PBE0": 4.73, "HISS": 4.78, "HSE06, relaxed": 3.95}, {"member": "cell 5, site 133", "note": "Its defect led to a lower form of the cell.", "r²SCAN": 3.17, "HSE06": 3.41, "DD-PBE0": 4.27, "HISS": 4.24, "HSE06, relaxed": 3.45}, {"member": "cell 6, site 135", "note": "Its defect led to a lower form of the cell.", "r²SCAN": 2.71, "HSE06": 3.14, "DD-PBE0": 4.05, "HISS": 4.15, "HSE06, relaxed": 3.18}, {"member": "cell 7, site 167", "note": "Its defect led to a lower form of the cell.", "r²SCAN": 2.47, "HSE06": 2.79, "DD-PBE0": 3.65, "HISS": 3.61, "HSE06, relaxed": 2.87}, {"member": "cell 8, site 159", "r²SCAN": 2.85, "HSE06": 3.26, "DD-PBE0": 4.15, "HISS": 4.27, "HSE06, relaxed": 3.32}], "agreement": {"margin": 0.05, "all methods": {"on_each_member's_sign": {"agree": 8, "disagree": 0}, "on_each_pair's_order": {"agree": 26, "disagree": 0, "too_close_to_tell": 2}}, "HSE06 against r²SCAN": {"on_each_member's_sign": {"agree": 8, "disagree": 0}, "on_each_pair's_order": {"agree": 28, "disagree": 0}, "mean_difference": 0.371, "mean_absolute_difference_as_percent_of_the_mean_size": 12.2, "mean_absolute_difference_in_changes_between_members_as_percent_of_their_mean_size": 13.0}, "DD-PBE0 against r²SCAN": {"on_each_member's_sign": {"agree": 8, "disagree": 0}, "on_each_pair's_order": {"agree": 28, "disagree": 0}, "mean_difference": 1.25, "mean_absolute_difference_as_percent_of_the_mean_size": 40.8, "mean_absolute_difference_in_changes_between_members_as_percent_of_their_mean_size": 16.7}, "HISS against r²SCAN": {"on_each_member's_sign": {"agree": 8, "disagree": 0}, "on_each_pair's_order": {"agree": 27, "disagree": 0, "too_close_to_tell": 1}, "mean_difference": 1.29, "mean_absolute_difference_as_percent_of_the_mean_size": 42.3, "mean_absolute_difference_in_changes_between_members_as_percent_of_their_mean_size": 29.4}, "HSE06, relaxed against r²SCAN": {"on_each_member's_sign": {"agree": 8, "disagree": 0}, "on_each_pair's_order": {"agree": 27, "disagree": 0, "too_close_to_tell": 1}, "mean_difference": 0.429, "mean_absolute_difference_as_percent_of_the_mean_size": 14.0, "mean_absolute_difference_in_changes_between_members_as_percent_of_their_mean_size": 15.0}}}, {"quantity": "the formation energy at charge +1, in eV", "methods_and_checks": ["Plane-wave PAW DFT in our DFT code, in periodic amorphous cells of about 72 metal atoms that a learned potential quenched and r²SCAN relaxed. r²SCAN found the structures, and the hybrids are single points there. DD-PBE0 has 1/ε∞ of exact exchange, and HISS is a double range-separated hybrid. Each site is an O that was chosen for having the largest share of its cell's highest filled level in r²SCAN. \"HSE06, relaxed\" is no single point, but has each structure converged again in HSE06. At each charge DFT relaxed starting structures about the site. Where a first round of those gave a form of the wanted sort, with an even number of electrons, a learned potential proposed more. The lowest form of that sort was taken, which needn't be the lowest in the cell. Where hops were searched, it then settled, step by step, into any lower minimum that it reaches with its charge kept, either over less than 0.2 eV or, if that minimum is no hop away, by a way no higher than its lowest hop. The film wasn't annealed about it. No atom comes or goes, and charge 0 is the perfect film. At +2 two O are bonded, as a peroxide. The first starts lay within about 3.5 Å of the chosen O, and were followed wherever they relaxed to. At +1 one hole is trapped, within 4.2 Å of the chosen O, and may lie on other atoms. A single hole counts as trapped if two atoms have at least 0.45 of its spin in r²SCAN, by Hirshfeld's moments. r²SCAN tends to spread a hole, and to distort the film too little about it. It may find none where a hybrid would, and the hybrids' single points may bind one too weakly. That, or a missed form, would make the correlation energy U too low. So a hole was also relaxed in HSE06 directly, with the metals pushed back from one O near the defect, and the spin set there. It began from r²SCAN's lowest minimum, or from the form with no hole, and r²SCAN's starts may include its result. In \"HSE06, relaxed\", levels and comparisons between sites take the lower of the two forms, unless that hole went over 4.2 Å away. Where it's over 0.1 eV the lower, those comparisons leave out the other methods' values that involve this charge, as a film's means always do. They leave out those values in every method where HSE06's hole didn't stay at the defect, and r²SCAN's lies over 0.2 eV above one that spread or went elsewhere. A formation energy has the Fermi level at the same method's conduction edge and has Kumagai and Oba's correction for a charge's images. A level (q/q′) is the Fermi level at which those charges' lowest forms tie. Unless they say otherwise, levels are counted from the same method's conduction edge in the perfect cell, with its atoms at rest, so a positive one is in the band. The valence edge is that cell's highest filled level, and a level under it means that the holes would rather be in the band. Two charges' forms may lie at different places, and what is calculated from both then includes the energy of that move. A site that has no such form, as one that traps nothing, has no value. At 30 sites of ten such defects in three compositions, r²SCAN's search was repeated with up to twice the starts and other random shakes. Of their 55 forms, 51 kept their energy within 0.05 eV. The other four differed by 0.3 to 0.5 eV (20 to 35% of r²SCAN's mean gap), two each way, so a search can miss a lower form. In cells four times as large, relaxed again in r²SCAN at the lower cutoff and with no new search, 55 formation energies moved by 0.13 eV, and 39 levels by 0.12 (root mean squares; both about 9% of that gap). Those of charged added O, of two holes and of two trapped electrons moved by up to 0.5. One lone hole spread further there. At the same structures, 16 r²SCAN levels differed in VASP by 0.04 eV, and 47 formation energies by 0.08 (root mean squares; 3 and 6% of that gap). From each method's conduction edge, 27 two-electron levels of added O, and of N, F or Cl in an O's place, lay on average 0.60 eV higher in r²SCAN than in the RPA with G₀W₀'s edge, and 0.42 higher in HSE06 (20 and 14% of G₀W₀'s gap). DD-PBE0's and HISS's differed from the RPA's by 2 and 4% of it (root mean squares). No energy or level of this defect in an amorphous film was compared with a measurement, so those and their trends with composition are unchecked. We found no sound measured energy of a peroxide of In, Ga or Zn. In crystals, the enthalpies of making Li₂O₂, SrO₂ and BaO₂ from their metals' oxides and O₂ were compared with measured ones, at 298 K and with r²SCAN's harmonic modes. HSE06's were too high by 0.29 eV for each added O (a root mean square; 49% of their size), which misses our bar of 0.2 eV, DD-PBE0's by 49%, HISS's by 41% and r²SCAN's by 27%. HSE06's changes between metals were off by 17% of the measured changes, within our bar of 50%. In crystalline β-Ga₂O₃ a spin resonance is put down to a hole that traps itself on one O, though that is disputed. r²SCAN's search found none there, which is a miss. HSE06's direct relaxation was added after that, and so doesn't count, but traps one, with its level 0.14 eV (3% of the gap) over the valence edge. HSE06's gap of amorphous InGaZnO₄ is 21% under measured ones, and DD-PBE0's and HISS's are 8 to 9% over."], "members": [{"member": "cell 1, site 148", "note": "Its defect led to a lower form of the cell.", "HSE06, relaxed": 2.84}, {"member": "cell 2, site 101", "r²SCAN": 1.45, "HSE06": 1.89, "DD-PBE0": 2.35, "HISS": 2.4, "HSE06, relaxed": 1.9}, {"member": "cell 3, site 155", "HSE06, relaxed": 2.29}, {"member": "cell 4, site 154", "r²SCAN": 1.79, "HSE06": 2.13, "DD-PBE0": 2.55, "HISS": 2.53, "HSE06, relaxed": 2.14}, {"member": "cell 5, site 133", "note": "Its defect led to a lower form of the cell.", "r²SCAN": 1.75, "HSE06": 2.16, "DD-PBE0": 2.59, "HISS": 2.57, "HSE06, relaxed": 2.13}, {"member": "cell 6, site 135", "note": "Its defect led to a lower form of the cell.", "r²SCAN": 1.71, "HSE06": 2.08, "DD-PBE0": 2.52, "HISS": 2.54, "HSE06, relaxed": 2.09}, {"member": "cell 8, site 159", "r²SCAN": 1.51, "HSE06": 1.94, "DD-PBE0": 2.39, "HISS": 2.45, "HSE06, relaxed": 1.96}], "agreement": {"margin": 0.05, "all methods": {"on_each_member's_sign": {"agree": 5, "disagree": 0}, "on_each_pair's_order": {"agree": 6, "disagree": 0, "too_close_to_tell": 4}}, "r²SCAN against HSE06, relaxed": {"on_each_member's_sign": {"agree": 5, "disagree": 0}, "on_each_pair's_order": {"agree": 7, "disagree": 0, "too_close_to_tell": 3}, "mean_difference": -0.402, "mean_absolute_difference_as_percent_of_the_mean_size": 19.7, "mean_absolute_difference_in_changes_between_members_as_percent_of_their_mean_size": 41.5}, "HSE06 against HSE06, relaxed": {"on_each_member's_sign": {"agree": 5, "disagree": 0}, "on_each_pair's_order": {"agree": 6, "disagree": 0, "too_close_to_tell": 4}, "mean_difference": -0.004, "mean_absolute_difference_as_percent_of_the_mean_size": 0.8, "mean_absolute_difference_in_changes_between_members_as_percent_of_their_mean_size": 15.4}, "DD-PBE0 against HSE06, relaxed": {"on_each_member's_sign": {"agree": 5, "disagree": 0}, "on_each_pair's_order": {"agree": 6, "disagree": 0, "too_close_to_tell": 4}, "mean_difference": 0.436, "mean_absolute_difference_as_percent_of_the_mean_size": 21.3, "mean_absolute_difference_in_changes_between_members_as_percent_of_their_mean_size": 18.5}, "HISS against HSE06, relaxed": {"on_each_member's_sign": {"agree": 5, "disagree": 0}, "on_each_pair's_order": {"agree": 6, "disagree": 0, "too_close_to_tell": 4}, "mean_difference": 0.454, "mean_absolute_difference_as_percent_of_the_mean_size": 22.2, "mean_absolute_difference_in_changes_between_members_as_percent_of_their_mean_size": 41.5}}}]}